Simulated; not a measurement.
{"formula": "Rb4P2S6", "space_group": "P2_1/c", "property": "relaxed structure and formation energy", "method": {"name": "r²SCAN+rVV10", "program": "our DFT code"}, "notes": ["A learned potential took the relaxation's first steps, and DFT finished it. No distortion of lower symmetry was looked for, except any that an order of spins or orbitals brings, so the crystal may be unstable against one.", "The hull is built from a list of measured and predicted phases of these elements, in the same method. Most of those were relaxed by a learned potential and then loosely by DFT, which in a few left the potential's cell as it was.", "A label such as Rb1 counts that element's sites, in the structure's order.", "The formation energy is relative to bcc Rb, black P (measured enthalpies usually start from red P or else from white P, which lies higher) and orthorhombic S₈.", "The gap in r²SCAN+rVV10 is typically 20 to 30% too narrow, by our tests."], "structure": {"cell": {"a": 13.408, "b": 12.209, "c": 8.697, "beta": 92.32}, "sites": [["Rb", "4e", 0.0692, 0.1844, 0.3783], ["Rb", "4e", 0.2116, 0.6301, 0.7663], ["Rb", "4e", 0.3271, 0.569, 0.3428], ["Rb", "4e", 0.3957, 0.229, 0.2117], ["P", "4e", 0.069, 0.5016, 0.4281], ["P", "4e", 0.4302, 0.5363, 0.9406], ["S", "4e", 0.0317, 0.0603, 0.7193], ["S", "4e", 0.1036, 0.6637, 0.4207], ["S", "4e", 0.1749, 0.0897, 0.0438], ["S", "4e", 0.3152, 0.0626, 0.4959], ["S", "4e", 0.4153, 0.6902, 0.0264], ["S", "4e", 0.4537, 0.5394, 0.7114]], "relaxed_in": "r²SCAN+rVV10", "before_relaxation": {"source": "a calculated one from the Materials Project", "space_group": "P2_1/c", "cell": {"a": 13.801, "b": 12.465, "c": 8.893, "beta": 92.47}, "sites": [["Rb", "4e", 0.0678, 0.1862, 0.3777], ["Rb", "4e", 0.2088, 0.6271, 0.772], ["Rb", "4e", 0.3254, 0.566, 0.3412], ["Rb", "4e", 0.4006, 0.2271, 0.2076], ["P", "4e", 0.0688, 0.5022, 0.4304], ["P", "4e", 0.4309, 0.5351, 0.9407], ["S", "4e", 0.0335, 0.0571, 0.7227], ["S", "4e", 0.1044, 0.6614, 0.4254], ["S", "4e", 0.1716, 0.088, 0.0439], ["S", "4e", 0.3197, 0.0641, 0.4926], ["S", "4e", 0.4136, 0.6859, 0.0263], ["S", "4e", 0.4545, 0.5399, 0.7156]]}}, "values": {"formation_energy_eV_per_atom": -1.127, "energy_above_hull_meV_per_atom": 0, "cohesive_energy_eV_per_atom": 3.53, "band_gap_eV": 3.32, "gap_is_direct": false, "least_direct_gap_eV": 3.36, "density_g_per_cm3": 2.78, "volume_Å3_per_atom": 29.64, "magnetic_order": "none", "dimensions_of_bonding": 3, "is_polar": false, "nearest_neighbours_Å": {"P–S": 2.01, "Rb–S": 3.22}, "neighbours": {"Rb1": "8 S at 3.37 to 3.72 Å", "Rb2": "8 S (7 at 3.22 to 3.55 and 1 at 4.13 Å), 2 P at 3.44 and 3.78 Å and 2 Rb at 4.03 and 4.12 Å [1 more P at 4.37 Å]", "Rb3": "7 S at 3.27 to 3.58 Å", "Rb4": "7 S at 3.32 to 3.66 Å", "P1": "3 S (1 at 2.01, 1 at 2.03 and 1 at 2.04 Å) and 1 P at 2.27 Å", "P2": "3 S (2 at 2.03 and 1 at 2.04 Å), 1 P at 2.28 Å and 1 Rb at 3.44 Å", "S1": "1 P at 2.01 Å and 4 Rb at 3.37 to 3.44 Å", "S2, S3, S4 and S6": "1 P at 2.03 to 2.04 Å and 5 Rb at 3.22 to 3.72 Å", "S5": "1 P at 2.04 Å and 6 Rb (5 at 3.37 to 3.55 and 1 at 4.13 Å)"}, "lowest_mixture_of_other_formulas": [{"formula": "Rb3PS4", "space_group": "Pnma", "share_of_atoms": 0.8, "formation_energy_eV_per_atom": -1.205, "structure_is_from": "the Materials Project"}, {"formula": "Rb2P2S6", "space_group": "Immm", "share_of_atoms": 0.167, "formation_energy_eV_per_atom": -0.821, "structure_is_from": "the Materials Project"}, {"formula": "P", "share_of_atoms": 0.033}], "energy_above_that_mixture_meV_per_atom": -27}, "notes_on_the_results": {"notes": ["An estimate puts this formula's other structure higher. It rests on a stored DFT result in VASP's r²SCAN, shifted by a fit to the scale of our DFT code's r²SCAN+rVV10. Only the shift depends on a structure that a learned potential relaxed. The nearest is in space group C2/m, and is estimated to lie about 50 meV per atom higher.", "The relaxed crystal is itself among the listed phases, one from the Materials Project, and the Materials Project or the COD lists a sample in its space group.", "No moments survive from a start with parallel spins.", "The band gap is indirect, from a point near k = (0.17, 0, −0.5) to a point near k = (0.27, 0, −0.23). At their nearest, the two edges' k-points lie 0.20 Å⁻¹ apart. The least direct gap lies at a point near k = (0.03, 0, −0.3). Here k is in the reciprocal axes of the conventional cell."], "on_the_method": {"known_error": "On compounds with a large volume per atom in our tests, it missed measured formation enthalpies by 0.06 eV per atom and volumes by 1.7% on average. Its competing phases and elements may have used any of our builds. Put on one zero, their energies agreed within 0.13 meV per atom in nine of ten, but about one magnetic run in fifty ended in another state."}}, "run_times": {"relaxation_and_ground_state": ["The learned potential PET-MAD, first guess at the structure, which DFT may not use (48 atoms): 16 s on 4 vCPUs (Intel Xeon).", "Our DFT code, r²SCAN+rVV10 single point, 2 runs (48 atoms): 24 s (12 k-points, spin-polarised) and 25 s (36 k-points) on 16 vCPUs (AMD EPYC).", "Our DFT code, r²SCAN+rVV10 relaxation (48 atoms, 12 k-points, 5 steps): 22 s on 16 vCPUs (AMD EPYC).", "Our DFT code, r²SCAN+rVV10 single point with band energies, 3 runs (48 atoms, 12 k-points): from 27 s (bands at 22 k-points) to 52 s (bands at 38 k-points) on 16 vCPUs (AMD EPYC), summing to 1.9 min.", "Together these used 51 vCPU-minutes."]}}